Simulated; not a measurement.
{"property": "core-level binding energies and their shifts (XPS)", "surface": "bare Ge(100), with buckled dimers (p(2×2))", "species": "EtSH (ethanethiol), adsorbed whole. Its S is bonded to 1 Ge of the surface.", "structure_from": "r²SCAN+rVV10 in our DFT code relaxed it, after a search with a learned potential. It's the lowest structure found in which the adsorbate stays whole, and its reactions, which may lead lower, weren't searched for. In that functional it lies at -1.19 eV from the clean slab and the free adsorbate.", "series": ["Core levels after adsorption of H2S and the thiols, RSH, on bare Ge(100), with buckled dimers (p(2×2)), changing the group R", "Core levels after adsorption of ethyl compounds, EtX, on bare Ge(100), with buckled dimers (p(2×2)), changing the head group X", "Core levels after adsorption of EtSH on the bare (100) faces of group IV, changing the crystal", "Core levels after adsorption of EtSH on Ge(100), changing how the surface is ended"], "slab": "The slab was cut from the bulk crystal, with 7 atomic layers and an H-capped back. The lowest 2 layers and their H are held. Here its cell has 56 Ge, 22 H, 2 C and S in all, on 1.28 nm², which makes 0.78 of the added species per nm². The p(2×2) buckling stands in for the real face's closely related c(4×2).", "definition": "A binding energy is the energy that takes one electron out of that atom's core shell, with the other electrons relaxed and the nuclei held, as in the main line of an X-ray photoelectron spectrum (XPS). It counts from the clean face's vacuum level, with the substrate's own lines held where they are on the clean face, as spectra are aligned in practice. A measured spectrum counts from the sample's Fermi level, and so lies several eV lower, so it's the distances between the lines here, the substrate's included, that compare with one. A shift is this line less the other, so that a positive one is a higher binding energy. Its initial-state part is the change in the depth of the shell's Kohn–Sham level without a hole, and its final-state part is the rest, which is negative where the hole is better screened. Satellites, multiplets and vibrations are left out.", "method": "Plane-wave PAW DFT in VASP 6.6.1, in r²SCAN, HSE06 and PBEsol, all on that one structure, with a cutoff of 450 eV, real-space projectors, Gaussian smearing of 0.05 eV, a shifted 2×2 mesh, and the Coulomb kernel cut off across the vacuum. The PAW files are Ge_d, H, C and S_GW. Each energy is the difference of two self-consistent total energies, with and without the hole (ΔSCF). The hole is spherical and has no spin, and the rest of the core is frozen. The runs have no spin. The electron leaves the slab. Our own classical correction turns the thin slab, with a hole in every cell, into a thick solid with one hole. It treats the hole as a charge in a layered dielectric (after Komsa and Pasquarello, Phys. Rev. Lett. 110, 095505, 2013), whose permittivity is the slab's own answer to a field in r²SCAN. With a hole the bands' fillings are held, with few or no empty bands, so VASP's warnings of too few bands and of their order are expected. The energy is minimised until a step gains under 3 meV, or for at most 16 steps (twice, if those still gain over 30), in PBEsol from the ground state's orbitals, and then in each other functional from the last one's. That aims at the state which grows out of the ground state, though where the hole pulls an empty level down, electrons can drift into it. Ge's 3d shell is in the valence, so a hole in its 3p shell stands in for one in 3d. HSE06 took one point of that mesh, plus r²SCAN's change from there to the whole mesh. Charges are Bader's, from critic2, and count the hole's own. They're only a rough guide to a shift, since a hole makes its atom's basin swell, and the border between two atoms of one element moves easily. So a species' gain of Bader electrons overstates what the hole draws from the slab, most of all where its atom is bonded to the surface. A bond here is a distance within about 0.4 Å of the sum of two covalent radii.", "scale": "The calculation gives only differences, so each functional is made to match one measured line of each element, which no shift depends on: S 2p3/2 at 170.2 eV in H2S gas (as given by Jolly, 1980); C 1s at 290.84 eV in CH4 gas (as given by Wang and Chong, 2025); Ge 3d5/2 at 36.85 eV in GeH4 gas (our estimate from the unresolved doublet's 36.9 eV in Perry and Jolly, 1973, on a later calibration).", "known_errors": "Our lab check was on bare and ended faces of Si, Ge, diamond and SiC, small organic molecules on Si and Ge, and bare III–V faces. r²SCAN missed 31 measured shifts between two lines of one element in one sample by 0.12 eV on average, or 25% of their mean size (HSE06 by 0.12 eV and PBEsol by 0.14 eV), and by 0.6 at most, and had the right sign in 24 of the 25 of 0.2 eV or more. It missed 6 distances between lines of unlike elements by 0.17 eV on average, or 0.06% (HSE06 by 0.16 eV and PBEsol by 0.24 eV), and by 0.3 at most. In a change of those from one species or surface to another it missed by 0.23 eV, or 25% of the changes' mean size. That met our own marks. It had no case like this one, with such a species on this sort of substrate, so these values' errors may be larger. On the molecules by which we chose the PAW files, r²SCAN's shifts differed on average from those of all-electron PySCF, whose whole core relaxes, by 0.29 eV for S (6%; 6 molecules; 0.05 eV in the final-state part alone), 0.05 eV for C (1%; 10 molecules; 0.03 eV in the final-state part alone) and 0.04 eV for Ge (1%; 5 molecules; 0.10 eV in the final-state part alone). In tests on a few insulators and semiconductors, a line moved by 0.03 eV on average and 0.16 at most with the holes twice as far apart, at the same coverage (21 holes, in PBEsol); by 0.03 eV on average and 0.10 at most with a thicker slab (9 holes, in PBEsol); by 0.01 eV on average and 0.08 at most with a finer k-mesh (15 holes, in PBEsol); by 0.03 eV on average and 0.13 at most with a cutoff of 600 eV and exact projectors (9 holes, in r²SCAN). No shift of a surface species from a free molecule was checked against measurements, and such a one also has the error of the face's vacuum level. The lines are for this coverage, and include the field of the species in the other cells. In three PBEsol tests outside metals, a quarter of the coverage moved a line by 0.14 to 0.37 eV, or 14 to 27% of the species' change to the vacuum level. A line also depends on its structure: bonds 0.02 Å shorter moved one molecule's Hf 4f by 0.22 eV.", "substrate": {"about": "Its own lines are of a hole on one atom near the clean slab's middle, which is only 4 Å under its outermost atoms, moved by their initial-state shifts to the mean of that element's atoms there.", "binding_energy_eV": {"Ge 3d5/2": {"r²SCAN": 33.8, "HSE06": 33.82, "PBEsol": 33.82}}, "standard_deviation_of_those_atoms'_levels_in_r²SCAN_eV": {"Ge": 0.07}, "electronic_permittivity_in_the_slab's_middle_in_r²SCAN": 15.9, "change_of_the_vacuum_level_from_the_clean_face's_in_r²SCAN_eV": -0.59}, "lines": [{"line": "S 2p3/2", "atom": "S1", "which_is": "S in EtSH, bonded to H and C, and to Ge of the surface", "atoms_like_it_with_itself": 1, "bond_lengths_ang": {"H": [1.36], "C": [1.82], "surface Ge": [2.45]}, "height_over_the_clean_face's_outermost_heavy_atom_ang": 1.7, "doubt": "Its energy was slow to settle, probably as electrons drifted into a level that the hole pulls down. So every functional's value may include some or all of that transfer, and a measured line may be split, or lie higher. ", "binding_energy_eV": {"r²SCAN": 168.88, "HSE06": 168.91, "PBEsol": 168.76}, "shifts": [{"from": "free EtSH's S bonded to H and C", "eV": {"r²SCAN": -0.29, "HSE06": -0.28, "PBEsol": -0.46}, "initial-state_part_in_r²SCAN_eV": 2.5, "final-state_part_in_r²SCAN_eV": -2.79}], "in_r²SCAN": {"bader_charge_without_and_with_the_hole_e": [-0.04, -0.11], "species'_gain_of_bader_electrons_with_the_hole": 0.45, "correction_for_the_hole's_images_already_included_eV": 2.4}}, {"line": "C 1s", "atom": "C2", "which_is": "C in EtSH, bonded to 2 H, C and S", "atoms_like_it_with_itself": 1, "bond_lengths_ang": {"H": [1.09, 1.09], "C": [1.51], "S": [1.82]}, "height_over_the_clean_face's_outermost_heavy_atom_ang": 1.5, "doubt": "Its energy was slow to settle, probably as electrons drifted into a level that the hole pulls down. So every functional's value may include some or all of that transfer, and a measured line may be split, or lie higher. ", "binding_energy_eV": {"r²SCAN": 290.54, "HSE06": 290.58, "PBEsol": 290.45}, "shifts": [{"from": "free EtSH's C bonded to 2 H, C and S", "eV": {"r²SCAN": -1.0, "HSE06": -0.97, "PBEsol": -1.14}, "initial-state_part_in_r²SCAN_eV": 1.24, "final-state_part_in_r²SCAN_eV": -2.24}], "in_r²SCAN": {"bader_charge_without_and_with_the_hole_e": [-0.12, -1.11], "species'_gain_of_bader_electrons_with_the_hole": 0.32, "correction_for_the_hole's_images_already_included_eV": 2.48}}, {"line": "C 1s", "atom": "C3", "which_is": "C in EtSH, bonded to 3 H and C", "atoms_like_it_with_itself": 1, "bond_lengths_ang": {"H": [1.09, 1.09, 1.09], "C": [1.51]}, "height_over_the_clean_face's_outermost_heavy_atom_ang": 2.7, "binding_energy_eV": {"r²SCAN": 290.25, "HSE06": 290.23, "PBEsol": 290.17}, "shifts": [{"from": "free EtSH's C bonded to 3 H and C", "eV": {"r²SCAN": -0.65, "HSE06": -0.68, "PBEsol": -0.75}, "initial-state_part_in_r²SCAN_eV": 1.01, "final-state_part_in_r²SCAN_eV": -1.66}], "in_r²SCAN": {"bader_charge_without_and_with_the_hole_e": [0.02, -1.1], "species'_gain_of_bader_electrons_with_the_hole": 0.21, "correction_for_the_hole's_images_already_included_eV": 2.81}}, {"line": "Ge 3d5/2", "atom": "Ge4", "which_is": "surface Ge bonded to 3 Ge, and to S of the species", "atoms_like_it_with_itself": 1, "bond_lengths_ang": {"Ge": [2.47, 2.47, 2.57], "species S": [2.45]}, "height_over_the_clean_face's_outermost_heavy_atom_ang": -0.6, "binding_energy_eV": {"r²SCAN": 34.11, "HSE06": 34.18, "PBEsol": 34.1}, "shifts": [{"from": "the substrate's own line", "eV": {"r²SCAN": 0.31, "HSE06": 0.36, "PBEsol": 0.28}, "initial-state_part_in_r²SCAN_eV": 0.21, "final-state_part_in_r²SCAN_eV": 0.1}], "in_r²SCAN": {"bader_charge_without_and_with_the_hole_e": [0.14, -0.08], "correction_for_the_hole's_images_already_included_eV": 2.23}}], "agreement_of_the_functionals": {"shifts_whose_sign_they_agree_on": 4, "shifts_whose_sign_they_disagree_on": 0, "their_mean_span": "0.13 eV, or 23% of the shifts' mean size"}, "clean_face's_top_atoms'_binding_energies_in_r²SCAN_eV": ["Ge bonded to 3 Ge, 0.0 Å deep: 33.29", "Ge bonded to 4 Ge, 1.6 Å deep: 33.65", "Ge bonded to 3 Ge, 0.8 Å deep: 33.86"], "structure": {"about": "In Å, with z along the outward normal. The atoms with lines are numbered, and the rest of the species and the slab's nearest atoms follow.", "cell_ang": [[11.313, 0.0, 0.0], [0.0, 11.313, 0.0], [0.0, 0.0, 24.0]], "atoms": ["S1 0.00 0.00 0.00", "C2 -1.51 1.00 -0.18", "C3 -2.41 0.90 1.04", "Ge4 0.75 -0.35 -2.30", "H -3.28 1.55 0.89", "H -2.77 -0.12 1.18", "H -1.90 1.22 1.95", "H -2.02 0.68 -1.09", "H -1.15 2.02 -0.34", "H -0.62 -1.21 0.02", "Ge -1.31 -1.26 -3.34", "Ge 1.67 1.75 -3.25", "Ge 2.51 -2.09 -1.66", "Ge -2.26 -2.92 -1.70", "Ge -3.22 3.66 -1.69", "Ge -4.12 1.90 -3.27", "Ge 2.91 0.34 -4.85", "Ge 0.09 -2.52 -4.90"]}, "run_times": ["the ground state of a slab in VASP, in PBEsol and then r²SCAN, with its answer to a field (81 atoms): 941 s on 16 vCPUs (AMD EPYC).", "the ground state of a slab in VASP, in PBEsol and then r²SCAN and then HSE06 (81 atoms): 2,841 s on 16 vCPUs (AMD EPYC).", "a core hole of a slab in VASP, in PBEsol and then r²SCAN, 4 runs (81 atoms): 664 to 946 s each on 16 vCPUs (AMD EPYC).", "a core hole of a slab in VASP, in PBEsol and then r²SCAN and then HSE06, 4 runs (81 atoms): 1,398 to 2,055 s each on 16 vCPUs (AMD EPYC, Intel Xeon)."]}